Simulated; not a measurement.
{"property": "core-level binding energies and their shifts (XPS)", "surface": "α-cristobalite SiO₂(101) with 4.9 single silanols per nm²", "species": "SrCp2 (bis(cyclopentadienyl)strontium), adsorbed whole. Its Sr is bonded to 3 O of the surface.", "structure_from": "r²SCAN+rVV10 in our DFT code relaxed it, after a search with a learned potential. It's the lowest structure found in which the adsorbate stays whole, and its reactions, which may lead lower, weren't searched for. In that functional it lies at -1.70 eV from the clean slab and the free adsorbate.", "series": ["Core levels after adsorption of the compounds MCp2 on α-cristobalite SiO₂(101) with 4.9 single silanols per nm², changing the central atom M", "Core levels after adsorption of SrCp2 on the metals, nitrides and oxides that meet in selective deposition, changing the surface"], "slab": "The slab was cut from the bulk crystal, with two sheets of tetrahedra. Its lowest layers are held at the bulk's places, and their cut bonds are capped with H. Its top was annealed with the learned potential PET-MAD-S 1.6, and r²SCAN+rVV10 then chose among several forms. Here its cell has 64 O, 32 Si, 26 H, Sr and 10 C in all, on 1.63 nm², which makes 0.61 of the added species per nm².", "definition": "A binding energy is the energy that takes one electron out of that atom's core shell, with the other electrons relaxed and the nuclei held, as in the main line of an X-ray photoelectron spectrum (XPS). It counts from the clean face's vacuum level, with the substrate's own lines held where they are on the clean face, as spectra are aligned in practice. A measured spectrum counts from the sample's Fermi level, and so lies several eV lower, so it's the distances between the lines here, the substrate's included, that compare with one. A shift is this line less the other, so that a positive one is a higher binding energy. Its initial-state part is the change in the depth of the shell's Kohn–Sham level without a hole, and its final-state part is the rest, which is negative where the hole is better screened. Satellites, multiplets and vibrations are left out.", "method": "Plane-wave PAW DFT in VASP 6.6.1, in r²SCAN, HSE06 and PBEsol, all on that one structure, with a cutoff of 450 eV, real-space projectors, Gaussian smearing of 0.05 eV, the Γ point, and the Coulomb kernel cut off across the vacuum. The PAW files are O, Si_GW, H, Sr_sv and C. Each energy is the difference of two self-consistent total energies, with and without the hole (ΔSCF). The hole is spherical and has no spin, and the rest of the core is frozen. The runs have no spin. The electron leaves the slab. Our own classical correction turns the thin slab, with a hole in every cell, into a thick solid with one hole. It treats the hole as a charge in a layered dielectric (after Komsa and Pasquarello, Phys. Rev. Lett. 110, 095505, 2013), whose permittivity is the slab's own answer to a field in r²SCAN. With a hole the bands' fillings are held, with few or no empty bands, so VASP's warnings of too few bands and of their order are expected. The energy is minimised until a step gains under 3 meV, or for at most 16 steps (twice, if those still gain over 30), in PBEsol from the ground state's orbitals, and then in each other functional from the last one's. That aims at the state which grows out of the ground state, though where the hole pulls an empty level down, electrons can drift into it. Charges are Bader's, from critic2, and count the hole's own. They're only a rough guide to a shift, since a hole makes its atom's basin swell, and the border between two atoms of one element moves easily. So a species' gain of Bader electrons overstates what the hole draws from the slab, most of all where its atom is bonded to the surface. A bond here is a distance within about 0.4 Å of the sum of two covalent radii.", "scale": "The calculation gives only differences, so each functional is made to match one measured line of each element, which no shift depends on: Sr 3d5/2 at 134.2 eV from the Fermi level in strontium (as given by the X-Ray Data Booklet), with HSE06 made to match r²SCAN on SrCp2 gas instead; C 1s at 290.84 eV in CH4 gas (as given by Wang and Chong, 2025); O 1s at 539.9 eV in H2O gas (as given by Ozaki et al., 2016); Si 2p3/2 at 107.1 eV in SiH4 gas (our estimate from the 107.3 eV that Ozaki et al., 2016 give for Si 2p, which we take for the doublet's centre). ", "known_errors": "Our lab check was on OH, water and small molecules on oxides, half of them on TiO₂. r²SCAN missed 14 measured shifts between two lines of one element in one sample by 0.30 eV on average, or 11% of their mean size (HSE06 by 0.31 eV and PBEsol by 0.29 eV), and by 1.1 at most, and had the right sign in 14 of the 14 of 0.2 eV or more. It missed 4 distances between lines of unlike elements by 0.34 eV on average, or 0.16% (HSE06 by 0.26 eV and PBEsol by 0.53 eV), and by 0.5 at most. That met our own marks. It had no case like this one, with such a species on this sort of substrate, so these values' errors may be larger. The scale of Sr is set in a metallic crystal, and carries over to other materials less well. On such scales r²SCAN's binding energies of gases were off from measurements by -0.1 to +0.1 eV for Sn, -1.2 to -0.3 eV for Ti, -1.1 to -0.3 eV for Cr, +0.3 to +0.4 eV for Fe and +0.2 to +0.9 eV for Co (at most 0.3%), and no other element was tested. A distance between such a line and another element's has that error too, and shifts between like compounds should be surer. On the molecules by which we chose the PAW files, r²SCAN's shifts differed on average from those of all-electron PySCF, whose whole core relaxes, by 0.07 eV for Sr (7%; 3 molecules; 0.01 eV in the final-state part alone), 0.05 eV for C (1%; 10 molecules; 0.03 eV in the final-state part alone), 0.03 eV for O (2%; 8 molecules; 0.05 eV in the final-state part alone) and 0.18 eV for Si (7%; 6 molecules; 0.11 eV in the final-state part alone). In tests on a few insulators and semiconductors, a line moved by 0.03 eV on average and 0.16 at most with the holes twice as far apart, at the same coverage (21 holes, in PBEsol); by 0.03 eV on average and 0.10 at most with a thicker slab (9 holes, in PBEsol); by 0.01 eV on average and 0.08 at most with a finer k-mesh (15 holes, in PBEsol); by 0.03 eV on average and 0.13 at most with a cutoff of 600 eV and exact projectors (9 holes, in r²SCAN). Between our thin slabs of one compound, the distance of the substrate's own lines from each other varies by up to about 0.4 eV (0.7 in SrTiO₃). No shift of a surface species from a free molecule was checked against measurements, and such a one also has the error of the face's vacuum level. The lines are for this coverage, and include the field of the species in the other cells. In three PBEsol tests outside metals, a quarter of the coverage moved a line by 0.14 to 0.37 eV, or 14 to 27% of the species' change to the vacuum level. A line also depends on its structure: bonds 0.02 Å shorter moved one molecule's Hf 4f by 0.22 eV.", "substrate": {"about": "Its own lines are of a hole on one atom near the clean slab's middle, which is only 4 Å under its outermost atoms, moved by their initial-state shifts to the mean of that element's atoms there.", "binding_energy_eV": {"Si 2p3/2": {"r²SCAN": 108.64, "HSE06": 108.69, "PBEsol": 108.4}, "O 1s": {"r²SCAN": 537.97, "HSE06": 537.95, "PBEsol": 537.94}}, "electronic_permittivity_in_the_slab's_middle_in_r²SCAN": 2.2, "change_of_the_vacuum_level_from_the_clean_face's_in_r²SCAN_eV": 0.5}, "lines": [{"line": "Sr 3d5/2", "atom": "Sr1", "which_is": "Sr in SrCp2, bonded to 10 C, and to 3 O of the surface", "atoms_like_it_with_itself": 1, "bond_lengths_ang": {"C": "2.78 to 3.01", "surface O": [2.67, 2.77, 2.89]}, "height_over_the_clean_face's_outermost_heavy_atom_ang": 1.4, "binding_energy_eV": {"r²SCAN": 138.32, "HSE06": 138.37, "PBEsol": 138.32}, "shifts": [{"from": "free SrCp2's Sr bonded to 10 C", "eV": {"r²SCAN": -1.36, "HSE06": -1.32, "PBEsol": -1.4}, "initial-state_part_in_r²SCAN_eV": -0.71, "final-state_part_in_r²SCAN_eV": -0.65}], "in_r²SCAN": {"bader_charge_without_and_with_the_hole_e": [1.57, 2.05], "species'_gain_of_bader_electrons_with_the_hole": 0.1, "correction_for_the_hole's_images_already_included_eV": 2.25}}, {"line": "C 1s", "atom": "C2", "which_is": "C in SrCp2, bonded to H, 2 C and Sr", "atoms_like_it_with_itself": 10, "bond_lengths_ang": {"H": [1.08], "C": [1.41, 1.42], "Sr": [2.84]}, "height_over_the_clean_face's_outermost_heavy_atom_ang": 1.6, "binding_energy_eV": {"r²SCAN": 288.33, "HSE06": 288.37, "PBEsol": 288.44}, "shifts": [{"from": "free SrCp2's C bonded to H, 2 C and Sr", "eV": {"r²SCAN": -1.15, "HSE06": -1.17, "PBEsol": -1.17}, "initial-state_part_in_r²SCAN_eV": -0.43, "final-state_part_in_r²SCAN_eV": -0.72}], "in_r²SCAN": {"bader_charge_without_and_with_the_hole_e": [-0.17, -1.29], "species'_gain_of_bader_electrons_with_the_hole": 0.08, "range_of_the_like_atoms'_initial-state_shifts_from_this_one_eV": [-0.11, 0.23], "correction_for_the_hole's_images_already_included_eV": 2.24}}, {"line": "O 1s", "atom": "O3", "which_is": "surface O bonded to H and Si, and to Sr of the species", "atoms_like_it_with_itself": 1, "bond_lengths_ang": {"H": [0.98], "Si": [1.62], "species Sr": [2.89]}, "height_over_the_clean_face's_outermost_heavy_atom_ang": -0.4, "binding_energy_eV": {"r²SCAN": 537.77, "HSE06": 537.75, "PBEsol": 537.7}, "shifts": [{"from": "the substrate's own line", "eV": {"r²SCAN": -0.2, "HSE06": -0.2, "PBEsol": -0.24}, "initial-state_part_in_r²SCAN_eV": -0.06, "final-state_part_in_r²SCAN_eV": -0.14}], "in_r²SCAN": {"bader_charge_without_and_with_the_hole_e": [-1.53, -0.92], "correction_for_the_hole's_images_already_included_eV": 2.12}}, {"line": "O 1s", "atom": "O4", "which_is": "surface O bonded to H and Si, and to Sr of the species", "atoms_like_it_with_itself": 2, "bond_lengths_ang": {"H": [0.97], "Si": [1.64], "species Sr": [2.77]}, "height_over_the_clean_face's_outermost_heavy_atom_ang": 0.1, "binding_energy_eV": {"r²SCAN": 538.67, "HSE06": 538.65, "PBEsol": 538.59}, "shifts": [{"from": "the substrate's own line", "eV": {"r²SCAN": 0.7, "HSE06": 0.7, "PBEsol": 0.65}, "initial-state_part_in_r²SCAN_eV": 0.33, "final-state_part_in_r²SCAN_eV": 0.37}], "in_r²SCAN": {"bader_charge_without_and_with_the_hole_e": [-1.5, null], "correction_for_the_hole's_images_already_included_eV": 2.1}}], "agreement_of_the_functionals": {"shifts_whose_sign_they_agree_on": 4, "shifts_whose_sign_they_disagree_on": 0, "their_mean_span": "0.05 eV, or 6% of the shifts' mean size"}, "clean_face's_top_atoms'_binding_energies_in_r²SCAN_eV": ["O bonded to H and Si, 0.3 Å deep: 538.52", "O bonded to 2 Si, 1.3 Å deep: 538.13", "O bonded to 2 Si, 1.9 Å deep: 538.04", "O bonded to 2 Si, 2.9 Å deep: 537.98"], "structure": {"about": "In Å, with z along the outward normal. The atoms with lines are numbered, and the rest of the species and the slab's nearest atoms follow.", "cell_ang": [[12.857, 0.0, 0.0], [-2.052, 12.692, 0.0], [0.0, 0.0, 23.0]], "atoms": ["Sr1 0.00 0.00 0.00", "C2 1.00 2.65 0.18", "O3 -1.46 -1.70 -1.83", "O4 1.80 -1.64 -1.32", "C -0.88 -1.94 1.94", "C -1.96 -2.05 1.02", "C -2.66 -0.82 1.03", "C -2.03 0.03 1.96", "C -0.94 -0.67 2.53", "H -0.19 -2.73 2.20", "H -2.29 -2.97 0.55", "H -3.57 -0.60 0.48", "H -2.34 1.04 2.21", "H -0.27 -0.28 3.28", "C 2.12 1.19 1.53", "C 1.11 2.18 1.50", "C 1.95 1.95 -0.61", "C 2.64 1.05 0.23", "H 2.46 0.66 2.41", "H 0.54 2.53 2.35", "H 0.31 3.40 -0.17", "H 2.04 2.01 -1.69", "H 3.43 0.38 -0.06", "H 1.83 -2.60 -1.26", "H -1.76 -2.00 -0.94", "Si -1.70 -2.53 -3.21", "Si 2.11 -0.99 -2.79", "H 3.23 3.89 -0.99", "O 2.17 3.36 -3.67", "O -1.14 -1.52 -4.35", "O 0.80 -0.10 -3.15", "H -2.62 1.24 -1.08", "O -0.30 3.21 -2.74", "O 2.28 -2.17 -3.89", "O -1.73 1.55 -1.31", "O -0.86 -3.90 -3.24", "O 3.40 -0.04 -2.75", "O -3.23 -2.95 -3.49", "Si 3.66 3.75 -3.15", "O 4.50 2.36 -3.19", "O 3.66 4.43 -1.68", "Si -0.37 -0.10 -4.28", "Si 0.70 4.01 -3.72", "O -5.17 1.22 -1.68", "Si 4.42 0.82 -3.67", "Si -1.59 2.24 -2.79", "O 2.26 -5.01 -1.75"]}, "run_times": ["the ground state of a slab in VASP, in PBEsol and then r²SCAN and then HSE06, with its answer to a field (133 atoms): 1,688 s on 16 vCPUs (AMD EPYC).", "a core hole of a slab in VASP, in PBEsol and then r²SCAN and then HSE06, 4 runs (133 atoms): 635 to 1,269 s each on 16 vCPUs (AMD EPYC, Intel Xeon)."]}